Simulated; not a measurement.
{"formula": "Nb4Pd4Pt3", "space_group": "C2/m", "property": "relaxed structure and formation energy", "method": {"name": "r²SCAN", "program": "dft", "known_error": "On alloys and other crystals with few anions or none in our tests, it missed measured formation enthalpies by 0.05 eV per atom and volumes by 1.5% on average. Its competing phases and elements may have used any of our builds. Put on one zero, their energies agreed within 0.13 meV per atom in nine of ten, but about one magnetic run in fifty ended in another state."}, "notes": ["A learned potential took the relaxation's first steps, and DFT finished it. No distortion of lower symmetry was looked for, except any that an order of spins or orbitals brings, so the crystal may be unstable against one.", "The values with spin–orbit coupling rest on a further run, with no atom moved. All the others leave it out.", "The hull is built from a list of measured and predicted phases of these elements, in the same method. Most of those were relaxed by a learned potential and then loosely by DFT, which in a few left the potential's cell as it was.", "In our tests the cohesive energies of 22 transition metals missed by 0.4 eV per atom on average, and a compound carries its elements' errors in proportion.", "The states at the Fermi level are averaged over about 0.1 eV.", "A label such as Nb1 counts that element's sites, in the structure's order.", "The formation energy is relative to bcc Nb, fcc Pd (ferromagnetic in r²SCAN, unlike the real metal; the moments lower that metal by about 10 meV per Pd atom) and fcc Pt.", "Our list of phases has no other structure of this formula, so none was compared."], "values": {"formation_energy_eV_per_atom": -0.51, "energy_above_hull_meV_per_atom": 94, "cohesive_energy_eV_per_atom": 5.89, "band_gap_eV": 0.0, "states_at_fermi_level_per_eV_per_atom": 0.55, "unenhanced_sommerfeld_coefficient_mJ_per_K2_per_mol_of_atoms": 1.29, "density_g_per_cm3": 13.17, "volume_Å3_per_atom": 15.85, "magnetic_order": "none", "formation_energy_with_spin_orbit_eV_per_atom": -0.506, "band_gap_with_spin_orbit_eV": 0.0, "states_at_fermi_level_with_spin_orbit_per_eV_per_atom": 0.56, "dimensions_of_bonding": 3, "is_polar": false, "nearest_neighbours_Å": {"Pd–Pt": 2.62, "Nb–Pd": 2.73, "Nb–Nb": 2.77}, "neighbours": {"Nb1": "6 Pd at 2.73 to 2.84 Å, 2 Nb at 2.77 Å and 4 Pt (2 at 2.78 and 2 at 2.79 Å) [anticuboctahedron]", "Nb2": "3 Nb (2 at 2.77 and 1 at 3.11 Å), 4 Pd (2 at 2.82 and 2 at 2.83 Å) and 6 Pt at 2.90 to 3.15 Å", "Pd1": "3 Pt (1 at 2.62 and 2 at 2.68 Å), 2 Pd at 2.77 Å and 6 Nb (1 at 2.80, 3 at 2.82 and 2 at 2.83 Å)", "Pd2": "4 Nb (2 at 2.73, 1 at 2.83 and 1 at 2.84 Å), 6 Pd (4 at 2.76 and 2 at 2.77 Å) and 2 Pt at 2.88 and 2.89 Å [anticuboctahedron]", "Pt1": "2 Pd at 2.62 Å, 2 Pt at 2.77 Å and 8 Nb (4 at 2.93 and 4 at 3.15 Å) [cuboctahedron]", "Pt2": "4 Pd (2 at 2.68, 1 at 2.88 and 1 at 2.89 Å), 2 Pt at 2.77 Å and 6 Nb at 2.78 to 2.94 Å [anticuboctahedron]"}, "lowest_mixture_of_other_formulas": [{"formula": "NbPdPt", "space_group": "Cmcm", "share_of_atoms": 0.545, "formation_energy_eV_per_atom": -0.652, "structure_is_from": "OQMD"}, {"formula": "NbPd2", "space_group": "Immm", "share_of_atoms": 0.273, "formation_energy_eV_per_atom": -0.436, "structure_is_from": "the Materials Project"}, {"formula": "NbPt", "space_group": "P4/mmm", "share_of_atoms": 0.182, "formation_energy_eV_per_atom": -0.71, "structure_is_by_analogy": true}], "energy_above_that_mixture_meV_per_atom": 94}, "structure": {"cell": {"a": 28.389, "b": 4.438, "c": 2.774, "beta": 94.03}, "sites": [["Nb", "4i", 0.1784, 0, 0.7034], ["Nb", "4i", 0.4457, 0, 0.3762], ["Pd", "4i", 0.0921, 0, 0.147], ["Pd", "4i", 0.2656, 0, 0.2613], ["Pt", "2a", 0, 0, 0], ["Pt", "4i", 0.3549, 0, 0.8244]], "relaxed_in": "r²SCAN", "before_relaxation": {"source": "a calculated one from the Alexandria database", "space_group": "C2/m", "cell": {"a": 28.541, "b": 4.46, "c": 2.813, "beta": 94.05}, "sites": [["Nb", "4i", 0.178, 0, 0.7015], ["Nb", "4i", 0.4458, 0, 0.3781], ["Pd", "4i", 0.0921, 0, 0.145], ["Pd", "4i", 0.2652, 0, 0.2614], ["Pt", "2a", 0, 0, 0], ["Pt", "4i", 0.3548, 0, 0.8252]]}}, "notes_on_the_results": {"notes": ["No lower state came from starting with parallel or opposed spins."]}, "run_times": {"relaxation_and_ground_state": ["The learned potential PET-MAD, first guess at the structure, which DFT may not use (11 atoms): 15 s on 4 vCPUs (AMD EPYC).", "r²SCAN single point, 2 runs (11 atoms): 26 s (192 k-points, light settings) and 41 s (50 k-points, spin-polarised) on 4 vCPUs (Intel Xeon).", "r²SCAN single point, 9 runs: from 11 s (11 atoms, 192 k-points, spin-polarised, light settings) to 38 s (22 atoms, 96 k-points, spin-polarised, light settings) on 16 vCPUs (Intel Xeon), summing to 2.8 min.", "r²SCAN relaxation (11 atoms, 216 k-points, 6 steps): 23 s on 16 vCPUs (Intel Xeon).", "r²SCAN single point with band energies (11 atoms, 240 k-points, bands at 351 k-points): 12 s on 16 vCPUs (AMD EPYC).", "r²SCAN single point with density of states (11 atoms, 121 k-points, 968-point k-mesh for the density of states): 7 s on 16 vCPUs (AMD EPYC).", "r²SCAN+SOC single point with density of states (11 atoms, 121 k-points, 968-point k-mesh for the density of states): 89 s on 16 vCPUs (Intel Xeon).", "Together these used 85 vCPU-minutes."]}}